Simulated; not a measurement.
{"formula": "Ti(SeO3)2", "space_group": "P2_1/c", "property": "point defect", "of": {"defect": "N on O's site", "site": ["O", "4e", 0.26, 0.1615, 0.1715]}, "method": {"name": "r²SCAN supercell at one k-point, searched from several starting structures in PBEsol, relaxed in VASP, given its energies by single points in our DFT code, corrected for its size, and set against HSE06's band edges", "program": "VASP 6.6.1 for the supercells' structures, with our DFT code for their energies, our DFT code for the band edges and the permittivity, and pydefect 0.10.1 for the correction", "known_error": "Twenty-four acceptors' levels were 0.26 eV from measured ones on average, and mostly too deep; formation energies were 0.5 eV off for Schottky and Frenkel pairs, nearly all in halides, and a like calculation of neutral oxygen vacancies was 0.8 eV off. All those tests but the oxygen vacancies' had VASP's energies for the supercells, and not our DFT code's. The cells weren't relaxed again in our DFT code, which would usually change the energies only slightly. A capture's relaxation and emission peak are more sensitive to that."}, "notes": ["No charge more positive than +3 was calculated, though it may reach one, so a level may be missing, and the formation energy too high. Only the nearest neighbours are listed, so longer bonds may be left out. In such a compound of Ti, HSE06's gap may be too wide as well as too narrow, and the levels' depths err with it. The edges' error also passes into the formation energies of charged states, and of those with a shallow or localised carrier.", "The remaining notes are on the crystal's structure and ground state.", "The gap in r²SCAN is typically 20 to 30% too narrow, by our tests."], "caution": "Some of these results are doubtful; see the notes after them.", "structure": {"cell": {"a": 4.772, "b": 8.333, "c": 6.846, "beta": 110.92}, "sites": [["Ti", "2a", 0, 0, 0], ["Se", "4e", 0.3655, 0.1419, 0.6786], ["O", "4e", 0.1003, 0.053, 0.7526], ["O", "4e", 0.26, 0.1615, 0.1715], ["O", "4e", 0.3342, 0.6538, 0.5931]], "relaxed_in": "r²SCAN", "starting_structure": "a measured one from the Crystallography Open Database"}, "values": {"host_band_gap_eV": 4.03, "stable_charges": [3, -1], "further_charges_may_be_stable": true, "transition_levels": [{"charges": "+3/-1", "above_valence_band_eV": 1.76, "below_conduction_band_eV": 2.26}], "formation_energy_with_fermi_level_at_valence_band_top_eV": {"+3": null, "+2": null, "+1": null, "0": 4.48, "-1": 6.14}, "formation_energy_with_fermi_level_in_mid_gap_eV": 4.13, "growth_for_these_energies": {"favours_the_defect": "most", "chemical_potentials_from_elements_at_0_K_eV": {"N": -1.03, "O": -1.18}, "in_equilibrium_with": ["N₂ gas at 1000 K and 1 bar", "elemental Se", "solid TiO₂ from the Materials Project"]}, "capture_of_a_carrier": {"charge_before": 0, "captures": "electron", "zero_phonon_line_eV": 2.36, "relaxation_energy_eV": 1.19, "mean_phonon_energy_meV": 60, "huang_rhys_factor": 19.9, "classical_barrier_to_nonradiative_capture_eV": 0.29, "emission_peak_if_radiative_eV": 1.18, "emission_width_at_300_K_eV": 0.69}}, "ground_state": {"method": "r²SCAN", "program": "our DFT code", "energy_above_hull_meV_per_atom": 0, "magnetic_order": "none"}, "notes_on_the_results": {"notes": ["Charges from +3 to −1 were calculated, in a supercell of 54 atoms whose images lie 9.6 Å apart. There, at one mean-value k-point, away from Γ, VASP relaxed 16 defect structures with PBEsol, and then, with r²SCAN, the best at each charge that the defect held. A relaxation stops, often at its first step in the second functional, once it is predicted to gain under 4 meV more in the first or 8 meV in the second, and that gain is counted. One that runs out of steps may have up to 50 meV left. The size correction (after Kumagai and Oba) uses a static permittivity of 20 to 33 by axis. Of three sites it is on the one that is lowest at a charge of −1, by 0.08 and 0.12 eV in PBEsol. Its other charges were started only there, and on another site its levels may differ.", "Aligned by the mean electrostatic potential, HSE06's valence-band top lies 0.60 eV below r²SCAN's, and its conduction-band bottom 0.51 eV above r²SCAN's, whose gap is 2.92 eV with the supercell's settings. Unless it is said below, a deep level stays put while those edges move, so its depth changes by that edge's shift.", "The formation energies and levels are from single points in our DFT code with r²SCAN, at the same k-point, on the structures that VASP relaxed: the perfect cell's and the defect's at charges of +3, +2, +1, 0 and −1. The elements' energies are our DFT code's too, as the chemical potentials are. The structures, the spins, the orbitals that decide which states count and the relaxation that follows a capture are VASP's. So are r²SCAN's own gap and band edges above, and the energy by which the perfect crystal traps a carrier, which therefore compares only roughly with the energies here.", "The level (+3/−1) takes more than one electron at once, but a charge between may be stable, so a negative U isn't shown.", "At a charge of −1, it has 1 Se at 1.70 Å and 1 Ti at 1.82 Å, where O had 1 Se at 1.71 Å and 1 Ti at 1.92 Å. At a charge of +3, it has 1 O at 1.17 Å, where O had 1 Se at 1.71 Å and 1 Ti at 1.92 Å, and lies 0.5 Å off the site, and one O atom has moved 1.4 Å towards the defect's site.", "At a charge of +1 it or the atoms near it can rearrange, but the best such structure that was found didn't come out stable: it has 1 O at 1.45 Å, 1 Se at 1.80 Å and 1 Ti at 1.97 Å, where O had 1 Se at 1.71 Å and 1 Ti at 1.92 Å, and one O atom has moved 1.2 Å towards the defect's site.", "At a charge of 0 the defect can capture an electron from the conduction-band bottom, which frees 2.36 eV. The atoms then move, by 2.8 amu^½ Å in mass-weighted distance, and give 1.19 eV to phonons, so the emission peaks at 1.18 eV. Of that relaxation, 0.39 eV is the correction for the cell's size, mostly for the ions' polarisation beyond it. The motion and its forces are only those within the cell. By the forces that set off that motion, the phonons' mean energy is 60 meV, and so the Huang–Rhys factor is 20. That makes the band 0.63 eV wide at half its height in the cold, and 0.69 eV at 300 K. The two states' parabolas cross 0.29 eV up, which is the classical barrier to capture without light. Any error in HSE06's gap passes into these energies. This capture is at the level (0/−1), 1.66 eV above the valence-band top and 2.36 eV below the conduction-band bottom. That isn't among the levels above, since the state at a charge of 0 misses being stable by 0.10 eV where it comes nearest. In that state, with one unpaired electron and 74% of the atoms' spin on one N, it has 1 Se at 1.75 Å and 1 Ti at 2.03 Å, where O had 1 Se at 1.71 Å and 1 Ti at 1.92 Å. Stiff modes rule the phonons' mean energy, so the Huang–Rhys factor is a lower bound. The electron is taken from its band's edge, though by this method it first traps itself in this crystal, by 0.46 eV, which would lower the zero-phonon line by as much. In our tests in GaN, this method's emission peaks were 0.15 to 0.9 eV too low.", "At a charge of +3 at least one starting structure didn't settle, or rearranged the whole cell, and is left out.", "Where this defect's charge is +3, +2 or +1, an atom has left its site, or a carrier lies some way off, so the defect has no clear centre. The size correction's point charge is then put at whichever of several places, among the defect's parts, makes the correction largest. One point charge describes so extended a defect only roughly, so those energies and their levels are less sure.", "N₂ and O₂ are taken as no richer than at 1000 K and 1 bar, and all else is at 0 K. With the Fermi level near enough to the valence-band top its energy may be below zero, and if so it would form until it had pushed the Fermi level back.", "At one or more charges, the potentials at the distant atoms, on which the correction for the supercell's size is aligned, disagree among themselves. So that correction is unusually uncertain there, and the values that it's likeliest to spoil aren't given.", "With two or more holes, this defect may have a lower structure than the search found, since the atoms around it can then bond or move in more ways than were tried. So the values that this is likeliest to change aren't given, and the others are for the structures that were found."]}, "run_times": {"this_property": ["Our DFT code, r²SCAN single point, 7 runs: from 12 s (18 atoms, 40 k-points) to 47 s (54 atoms, 1 k-point, spin-polarised) on 4 vCPUs, summing to 2.7 min.", "Our DFT code, HSE06 single point with band energies (18 atoms, 40 k-points, bands at 5 k-points): 81 s on 16 vCPUs (AMD EPYC).", "Our DFT code, r²SCAN single point with band energies (18 atoms, 90 k-points, bands at 4 k-points): 23 s on 4 vCPUs (Intel Xeon).", "Our DFT code, r²SCAN DFPT Γ-point phonons, permittivity and Born charges with their ground state (18 atoms, 60 k-points, further k-points of its own for the field's response): 32 s on 16 vCPUs (AMD EPYC).", "pydefect, finite-size charge corrections, 19 runs: 2 to 3 s each on 4 vCPUs (Intel Xeon), summing to 41 s.", "Its runs, timed or not, include those on the perfect crystal, and any on an element, but not those behind its hull of competing phases."]}}